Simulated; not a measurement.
{"formula": "CsK2Sb", "space_group": "Fm-3m", "property": "band gap under pressure", "method": {"name": "r²SCAN+rVV10, from cells of slightly less and more volume with the shape and atoms relaxed, at 0 K", "program": "dft", "known_error": "In our tests of r²SCAN on nine mostly stiff crystals without moments, the gap's dE/d ln V was on average 1.0 eV from the measured one and its dE/dP 7 meV per GPa, though a soft crystal's error per GPa can be many times that."}, "notes": ["The slopes leave out spin–orbit coupling, which can change them.", "The remaining notes are on the crystal's structure and ground state.", "The gap in r²SCAN+rVV10 is typically 20 to 30% too narrow, by our tests.", "With spin–orbit coupling a gap in r²SCAN+rVV10 is usually too narrow, so it needn't be nearer the real one than the gap without."], "caution": "Some of these results are doubtful; see the notes after them.", "structure": {"cell": {"a": 8.547}, "sites": [["Cs", "4a", 0, 0, 0], ["K", "8c", 0.25, 0.25, 0.25], ["Sb", "4b", 0.5, 0.5, 0.5]], "relaxed_in": "r²SCAN+rVV10", "starting_structure": "a calculated one from the Materials Project"}, "values": {"gap_slope_with_pressure_meV_per_GPa": null, "gap_slope_with_log_volume_eV": null, "least_direct_gap_slope_with_log_volume_eV": null, "hydrostatic_bulk_modulus_GPa": 15.9}, "ground_state": {"method": "r²SCAN+rVV10", "program": "dft", "energy_above_hull_meV_per_atom": 0, "band_gap_eV": 1.71, "band_gap_with_spin_orbit_eV": 1.56, "magnetic_order": "none"}, "notes_on_the_results": {"notes": ["With 2% less and more volume (steps of 0.02 in ln V), and the shape and atoms relaxed, the pressure changes by +0.33 and −0.30 GPa, which is a bulk modulus of 15.9 GPa.", "The r²SCAN+rVV10 gap changes by +34 meV when squeezed and by −96 meV when stretched. Those make no single slope. The squeezed side alone gives a dE/d ln V of −1.72 eV and the stretched side −4.82, and neither counts as a result.", "The least direct gap changes by +73 meV when squeezed and by −96 meV when stretched. Those make no single slope. The squeezed side alone gives a dE/d ln V of −3.65 eV and the stretched side −4.82, and neither counts as a result."]}, "run_times": {"this_property": ["r²SCAN+rVV10 relaxation in a fixed cell, 3 runs (4 atoms, 6×6×6 k-mesh, 1 step): 7 to 9 s each on 4 vCPUs, summing to 25 s.", "r²SCAN+rVV10 single point with band energies, 3 runs (4 atoms, 4×4×4 k-mesh, bands at 22 k-points): 6 to 7 s each on 4 vCPUs (AMD EPYC), summing to 20 s.", "Together these used 3.0 vCPU-minutes."]}}